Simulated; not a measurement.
{"material": "amorphous Si₂₅Te₅₀Se₂₅", "nominal_atomic_percent": {"Se": 25.0, "Si": 25.0, "Te": 50.0}, "how_its_cells_were_made": "A learned potential (a NEP) cooled 6 melts of about 100 atoms (starting temperature 1200 K) at 0.7 K/ps, under 0.3 GPa, and another, PET-MAD, annealed them. VASP, in r²SCAN+rVV10 without spin, then relaxed each glass's atoms and volume at 0 K. The melts were cooled under a load, which was chosen to bring six trial glasses near their measured densities. So fast a quench leaves more disorder than a real glass has, and the composition may really crystallise or unmix.", "cell": "Number 3 of 6. One cell's values scatter about the glass's.", "atoms_in_the_cell": {"Se": 25, "Si": 25, "Te": 50}, "structure": {"method": "A learned potential's quench, last relaxed in r²SCAN+rVV10 by our DFT code.", "cubic_cell_side_angstrom": 15.095, "positions_angstrom": {"Se": [[4.43, 7.65, 2.42], [1.98, 7.81, 5.27], [4.03, 1.75, 13.35], [8.49, 1.27, 3.21], [7.0, 11.73, 11.64], [13.89, 4.77, 3.51], [3.07, 1.58, 9.67], [14.28, 5.96, 6.82], [5.35, 2.48, 1.74], [7.07, 0.04, 14.97], [8.07, 9.18, 2.78], [14.34, 11.98, 2.64], [6.7, 0.66, 10.3], [11.2, 10.8, 4.54], [2.68, 10.59, 2.72], [7.34, 6.09, 1.27], [13.74, 8.35, 3.71], [7.81, 11.07, 8.17], [4.32, 10.56, 9.68], [9.5, 12.94, 1.75], [3.76, 13.85, 11.68], [6.8, 6.32, 5.0], [2.1, 4.82, 11.96], [3.79, 5.06, 15.03], [0.86, 7.41, 14.79]], "Si": [[4.6, 14.97, 9.87], [10.08, 0.05, 2.11], [6.62, 7.42, 2.98], [13.59, 8.14, 11.39], [0.21, 9.27, 5.1], [0.14, 4.08, 7.66], [3.56, 8.97, 4.06], [5.88, 1.96, 14.66], [0.9, 11.22, 4.01], [3.98, 4.02, 12.99], [14.99, 12.36, 7.33], [6.62, 8.1, 6.42], [1.68, 5.34, 14.17], [10.36, 12.81, 3.9], [3.6, 2.61, 7.69], [12.5, 5.18, 10.74], [8.88, 7.83, 1.08], [12.7, 5.03, 5.39], [6.61, 10.25, 9.92], [1.83, 8.71, 13.19], [6.64, 0.62, 2.06], [6.74, 0.57, 8.0], [4.01, 10.81, 13.56], [4.71, 11.79, 11.57], [12.78, 10.3, 2.92]], "Te": [[5.04, 13.82, 7.66], [5.43, 11.65, 0.33], [10.0, 8.6, 12.11], [10.88, 1.28, 0.01], [10.65, 6.51, 5.26], [4.3, 8.34, 13.17], [11.59, 2.94, 6.24], [1.25, 2.0, 1.28], [0.02, 1.83, 6.5], [8.9, 9.0, 7.06], [11.19, 6.91, 1.2], [6.05, 2.83, 7.06], [0.92, 8.43, 10.82], [10.02, 4.88, 7.5], [5.96, 4.56, 11.6], [14.58, 9.85, 7.46], [11.97, 0.81, 10.13], [12.17, 11.77, 9.26], [12.47, 2.99, 2.23], [2.61, 1.75, 5.55], [7.54, 3.58, 13.64], [9.05, 0.1, 7.04], [10.48, 4.18, 11.82], [12.26, 14.09, 14.16], [1.53, 11.1, 13.93], [10.05, 12.93, 13.01], [7.15, 7.86, 10.43], [1.2, 12.91, 9.42], [10.23, 13.63, 10.31], [14.33, 13.84, 11.18], [10.04, 4.21, 1.81], [3.72, 13.71, 1.12], [5.35, 10.08, 5.46], [12.17, 7.31, 9.45], [11.8, 9.86, 0.72], [14.06, 3.35, 9.86], [5.38, 13.94, 3.33], [2.51, 4.86, 8.09], [0.43, 0.94, 12.4], [12.79, 13.53, 7.08], [8.34, 9.32, 14.16], [9.71, 2.45, 9.82], [12.37, 10.23, 12.19], [13.27, 6.14, 12.94], [8.3, 13.07, 5.41], [5.43, 7.08, 8.43], [0.4, 14.9, 14.95], [11.86, 14.84, 3.87], [1.62, 12.99, 5.62], [14.88, 3.96, 0.03]]}}, "density": {"method": "The volume that VASP's r²SCAN+rVV10 gave after the learned potential's quench.", "known_error": "It was about 4% under the measured density in 32 chalcogenide glasses and films.", "g_per_cm3": 4.37}, "thermal_conductivity": {"method": "Calculated by the harmonic theory of Allen and Feldman, in r²SCAN+rVV10 without spin, by our plane-wave PAW DFT code. That relaxed the cell's atoms again at its volume, to 0.003 eV/Å, and found its force constants by perturbation theory, at 300 eV and Γ. They were interpolated to 4×4×4 wavevectors, with the long-ranged forces of the Born charges. A mode's diffusivity sums its couplings to the others by the heat flux, and we gave that sum's delta function a Gaussian's standard deviation of 0.36 meV, which is four spacings of the lower half of the modes. The modes have Bose–Einstein statistics, and the structure is frozen at every temperature. Anharmonicity, the long free paths of sound waves, any electrons' heat and a film's interfaces are left out.", "known_error": "It usually reads low, and it failed its check on changes. For about 35 chalcogenide glasses and films at room temperature, it gave a median of about 0.75 of the measured value, and 0.6 to 1.15 for eight in ten. Most bulk selenides read about 0.7, as did Ge₂Sb₂Te₅, the best-measured film, while one laboratory's films and two Te-rich glasses mostly read high. It followed the changes among bulk Ge–Ga–Se glasses, but among like tellurides it did worse than assuming none. Other temperatures are unchecked, and many such glasses soften or crystallise below 600 K.", "cautions": ["Some of these results are doubtful; see the notes after them."], "at_300_k_w_per_m_k": 0.119, "along_x_y_and_z_at_300_k_w_per_m_k": [0.133, 0.115, 0.11], "by_temperature_w_per_m_k": {"100 K": 0.109, "150 K": 0.114, "200 K": 0.117, "250 K": 0.118, "300 K": 0.119, "400 K": 0.121, "500 K": 0.121, "600 K": 0.121}, "notes_on_the_results": {"cautions": ["In this cell, some interpolated modes away from Γ are imaginary, and are left out."]}}, "dielectric_response": {"method": "Perturbation theory in r²SCAN+rVV10 by our DFT code, on one shifted k-point, with the ions' part from the harmonic modes at Γ. One soft mode can dominate that part in a cell.", "known_error": "These weren't checked against measurements, and defect levels in a quenched cell's gap can inflate them. In 99 chalcogenide cells the electronic constant was a median 6% above that of a method in VASP, and the static one 9%. In this cell, the program warned that the k-points may be too few for this response.", "electronic_dielectric_constant": 8.15, "static_dielectric_constant": 12.0, "mean_born_charges_e": {"Se": -1.43, "Si": 2.15, "Te": -0.36}}, "run_times": ["r²SCAN+rVV10 relaxation, perturbation theory with a field and Allen–Feldman sums in our DFT code (100 atoms): 881 s on 16 vCPUs (AMD EPYC)."]}